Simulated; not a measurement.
{"formula": "Li2WO4", "space_group": "C2/c", "property": "band gap", "method": {"name": "HSE06, without phonons or spin–orbit coupling, but for the values that name the coupling", "program": "dft"}, "notes": ["HSE06's band edges were sought on its k-mesh, at points where the ground state's bands lie at or near their edges, and where its own levels pointed to a narrower gap. So a place that symmetry doesn't fix is usually taken from those bands, and is only rough.", "The change that spin–orbit coupling makes to the gap is from HSE06 made self-consistent with it.", "Coordinates of k are in the reciprocal axes of the conventional cell.", "The remaining notes are on the crystal's structure and ground state.", "A real form can lie above another if it is made at high pressure or temperature. DFT can also misrank two forms, as r²SCAN puts rutile above anatase, and hcp Co above bcc."], "caution": "The crystal's structure or ground state is in some doubt; see the notes after the results.", "structure": {"cell": {"a": 9.755, "b": 5.917, "c": 4.986, "beta": 91.23}, "sites": [["Li", "8f", 0.1982, 0.1492, 0.2572], ["W", "4e", 0, 0.6732, 0.25], ["O", "8f", 0.1073, 0.3994, 0.0616], ["O", "8f", 0.1273, 0.1417, 0.6212]], "relaxed_in": "r²SCAN", "starting_structure": "a measured one from the Crystallography Open Database"}, "values": {"band_gap_eV": 5.26, "gap_type": "indirect", "valence_top_at": "near k = (0.06, 0, −0.24)", "conduction_bottom_at": "near k = (0.28, 0.49, 0.14)", "least_direct_gap_eV": 5.37, "least_direct_gap_at": "near k = (0.08, 0.27, −0.06)", "band_gap_with_spin_orbit_eV": 5.23, "least_direct_gap_with_spin_orbit_eV": 5.35}, "measured": ["Measured on Li2WO4 (R-3): optical gap 4.1 eV (direct allowed Tauc fit, UV-Vis Kubelka-Munk Tauc plot).", "Measured on Li2WO4 (R-3): optical gap 3.5 eV (indirect allowed Tauc fit, UV-Vis Kubelka-Munk Tauc plot)."], "ground_state": {"method": "r²SCAN", "program": "dft", "energy_above_hull_meV_per_atom": 7, "band_gap_eV": 4.17, "band_gap_with_spin_orbit_eV": 4.14, "magnetic_order": "none"}, "notes_on_the_results": {"notes": ["The remaining notes are on the crystal's structure and ground state.", "The crystal lies 7 meV per atom above another structure of this formula, a measured one (COD 2310515) in space group R-3."], "on_the_method": {"known_error": "In our tests on 35 oxides of early transition metals to which it gave over 4 eV, HSE06's gap was always wider than the measured one, mostly an edge of absorption, by 1.0 eV on average."}}, "run_times": {"this_property": ["HSE06 single point with band energies, 2 runs (14 atoms): 11 s (36 k-points, bands at 3 k-points) and 16 s (48 k-points, bands at 7 k-points) on 16 vCPUs.", "HSE06+SOC single point with band energies (14 atoms, 36 k-points, bands at 3 k-points): 73 s on 16 vCPUs (AMD EPYC).", "Together these used 27 vCPU-minutes."]}}